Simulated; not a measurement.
{"formula": "Sr6P3S", "space_group": "P2_1/c", "property": "plasma frequency and Fermi velocity", "method": {"name": "r²SCAN+rVV10", "program": "The DFT code and BoltzTraP2 26.3.1", "known_error": "In our tests on 28 metals, its plasma frequencies missed the measured ones by 13% in the median and were mostly too high, most of all in the magnets Fe and FeSn, at 1.7 and 2.6 times the measured."}, "notes": ["BoltzTraP2 interpolated the bands from 1854 irreducible k-points. The sums over the Fermi surface are at 300 K, without spin–orbit coupling. The plasma frequency is Drude's, unscreened. All electrons are taken to have one mean free path λ, which isn't calculated. Correlations that make electrons heavier are left out.", "These are the figures of the magnetic order that is given, and can change much with that order."], "caution": "Some of these results are doubtful; see the notes after them.", "values": {"plasma_frequency_eV": 0.68, "rms_fermi_velocity_1e5_m_per_s": 1.74, "resistivity_times_mean_free_path_1e-16_ohm_m2": 222, "lowest_plasma_frequency_eV": 0.45, "highest_plasma_frequency_eV": 0.98, "resistivity_times_mean_free_path_along_best_axis_1e-16_ohm_m2": 109, "resistivity_times_mean_free_path_along_worst_axis_1e-16_ohm_m2": 474, "spin_polarisation_of_current_percent": 48}, "structure": {"cell": {"a": 7.319, "b": 8.078, "c": 12.961, "beta": 123.58}, "sites": [["Sr", "4e", 0.0937, 0.0686, 0.2494], ["Sr", "4e", 0.2608, 0.69, 0.0795], ["Sr", "4e", 0.3977, 0.1854, 0.0781], ["P", "2a", 0, 0, 0], ["P", "4e", 0.2948, 0.0945, 0.7503], ["S", "2d", 0.5, 0, 0.5]], "relaxed_in": "r²SCAN+rVV10", "starting_structure": "a calculated one from the Alexandria database"}, "ground_state": {"method": "r²SCAN+rVV10", "program": "dft", "energy_above_hull_meV_per_atom": 115, "magnetic_order": "ferromagnetic", "kind_of_order_is_decided_in_this_method": false}, "notes_on_the_results": {"notes": ["The plasma frequency is 0.98 eV at 3° from the normal to the ab plane, 0.49 at 3° from a and 0.45 along b, with a root mean square of 0.68.", "The resistivity times λ is 109 × 10⁻¹⁶ Ω m² at 2° from the normal to the ab plane, 449 at 2° from a and 474 along b, with a harmonic mean of 222.", "The mean plasma frequency is 0.59 eV for the majority spin and 0.35 eV for the minority spin, which add in squares. In these sums the two spins have 0.18 and 0.01 states per eV and atom, with root-mean-square velocities of 1.53 and 4.11 × 10⁵ m/s. With one relaxation time, the current's spin polarisation is 48%, in favour of the majority spin.", "In this method it has few carriers, whose number rests on a slight overlap of the bands, so these figures are only rough.", "The remaining notes are on the crystal's structure and ground state.", "The magnetic order is undecided, since a rougher run with opposed spins, which are slight within the atomic spheres, ended near or below parallel spins and wasn't followed up. DFT often gives a metal weak moments that the real one lacks, so this one's may not be real."]}, "run_times": {"this_property": ["r²SCAN+rVV10 single point with band energies, 12 runs (20 atoms, 140 k-points, spin-polarised): from 42 s (bands at 40 k-points) to 2.2 min (bands at 618 k-points) on 16 vCPUs, summing to 19 min.", "BoltzTraP2, band interpolation and Boltzmann transport, 5 runs (20 atoms, 8 bands): from 2 s (40 irreducible k-points) to 16 s (1,854 irreducible k-points) on 4 vCPUs (AMD EPYC), summing to 27 s.", "Together these used 5.1 vCPU-hours."]}}